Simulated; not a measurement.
{"formula": "LaSe2S", "space_group": "Cmcm", "property": "band gap", "method": {"name": "HSE06, without phonons or spin–orbit coupling", "program": "dft", "known_error": "In our tests HSE06 closed several narrow gaps, of up to 0.3 eV, and an optical one of 0.75 eV. A zero can also be false where the real crystal has a lower symmetry."}, "notes": ["The calculation keeps the crystal's symmetry, so it could miss a gap that needs orbitals or charges to order, or atoms to pair."], "structure": {"cell": {"a": 3.948, "b": 24.65, "c": 3.972}, "sites": [["La", "4c", 0, 0.1741, 0.25], ["Se", "4c", 0, 0.5716, 0.25], ["Se", "4c", 0, 0.9284, 0.25], ["S", "4c", 0, 0.2956, 0.25]], "relaxed_in": "r²SCAN+rVV10", "starting_structure": "a calculated one from the Alexandria database"}, "values": {"band_gap_eV": 0.0}, "ground_state": {"method": "r²SCAN+rVV10", "program": "dft", "energy_above_hull_meV_per_atom": 38, "band_gap_eV": 0.0, "magnetic_order": "none"}, "run_times": {"this_property": ["HSE06 single point with band energies (8 atoms, 100 k-points, bands at 9 k-points): 25 s on 16 vCPUs (AMD EPYC)."]}}